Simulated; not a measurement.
{"material": "amorphous SiO₂/largely crystalline HfO₂ with an oxide layer of 75% Al and 25% Sr", "family": "dipole layers between amorphous silica and largely crystalline hafnia", "design": {"dopant": "Al", "codopant": "Sr", "share": 25}, "added_cations_1e14_per_cm2": {"Al": 5.44, "Sr": 1.81}, "method": "Learned potentials made this structure. NEP89 quenched the two films, and PET-MAD relaxed them, and then, with every mass set to 25 u, melted the middle of the stack at 5000 K, held it at 3200 K for 4.5 ps, cooled it to 1400 K in 9 ps and then to 100 K, and relaxed it. r²SCAN at 500 eV (PAW, Γ point, dipole correction) then relaxed it for up to 12 steps, towards 0.12 eV/Å. Atoms tagged 0 stayed where the potentials put them, and those tagged 2 moved as one body. The undoped stacks' and crystalline oxides' values were calculated beforehand in the DFT code, with the same PAW files. A threshold shift is the vacuum step of a blank, which is the same stack with a layer of HfO₂, less this stack's.", "check_against_measurements": "This method missed its check: for six elements, differences between mean shifts were 0.32 V off, where 0.25 was allowed and predicting no change gives 0.44. That supports a large change's direction, and not its size. The other quantities are unchecked. Measured with Al alone, in other stacks: +40 mV for each 10¹⁴/cm² (Suarez-Segovia et al., IEEE Electron Device Letters), and +0.12 V for 0.56 nm of its oxide (Zheng et al., IEEE Transactions on Electron Devices, 2022). Measured with Sr alone, in other stacks: the most negative of five caps of unknown dose (Kirsch et al., Applied Physics Letters, 2008), whose shifts were 0.25 to 0.6 V in size (Sivasubramani et al., VLSI Symposium 2007).", "limits": "There is no silicon channel, gate metal or fixed charge, and the layer was put at the interface by hand. The potentials have no explicit long-range electrostatics. PET-MAD's energies favour large dipoles more than r²SCAN's do, so it probably exaggerates differences between layers. The slab's free faces can set its gap. The melt's height is fixed by an assumed volume for each oxide, which the added thickness mostly repeats.", "note": "This is one small glass. Its step scatters from glass to glass by 0.6 to 1.2 V, depending on the layer, so only the mean of many is a prediction. A state's shares are as the DFT code divides it among the atoms, and another division would give other shares.", "zero_of_the_shifts": "The blank only adds HfO₂ to HfO₂, which should shift nothing, yet its vacuum step lies 0.26 ± 0.05 V from that of the stack with no layer, for an unknown cause. So the zero of these shifts is unsure by about that much, and those from the blank were mostly more negative than the measured ones. This layer's mean shift is negative from the blank and positive from the stack with no layer, so the calculation doesn't show which way it moves a threshold.", "threshold_shift_of_all_cells_V": {"mean": -0.218, "standard_error": 0.081, "cells": 128, "mean_from_the_stack_with_no_layer": 0.046}, "r2SCAN": {"vacuum_step_hafnia_less_silica_eV": -2.352, "slab_gap_eV": 3.005, "highest_filled_state_shares": {"Si": 0.04, "O": 0.95, "Hf": 0.0, "Al": 0.0, "Sr": 0.0}, "lowest_empty_state_shares": {"Si": 0.0, "O": 0.41, "Hf": 0.59, "Al": 0.0, "Sr": 0.0}, "threshold_shift_V": 0.519, "largest_force_left_eV_per_angstrom": 0.088, "dopants": {"Al": {"effective_coordination_number": 3.97, "oxygen_bond_angstrom": 1.777, "share_of_its_oxygens_on_Si": 0.28, "share_of_its_oxygens_on_Hf": 0.67}, "Sr": {"effective_coordination_number": 5.09, "oxygen_bond_angstrom": 2.546, "share_of_its_oxygens_on_Si": 0.33, "share_of_its_oxygens_on_Hf": 0.75}}, "Si_O_Si_bridges": 45, "oxygens_on_one_Si": 7, "O_O_bonds": 0}, "structure_from_the_learned_potentials": {"cell_angstrom": [10.5, 10.5, 29.0], "elements": "Si O O O O Si O Si O O O O O O O O Si O O O O Si Si O Si Si Si Si O O O O O O O O O Si O O O Si Si O O O Si O Si Si Si Si O O Si O O O O O O O Si Si O O Si Si O Si O O Hf O O O Hf O O Hf O Hf Hf Hf O O O Hf Hf Hf O O O O O O O O O O O Hf O Hf Hf O O O Hf Hf O Hf O Hf O O O O O Hf Hf O O O O O Hf O O O O Hf Hf O Hf O O O O O O O Hf Hf O Al O Al O O O Al O O O Sr O O Al Al Sr Al O", "tags": "1111100110011010000000000111011101111111110010011001101101101011000000012121111111212112121212121221222211211111112122222122211122122111222212221111111111111111111", "positions_angstrom": [[1.747, 9.412, 11.675], [5.695, 3.693, 10.992], [9.407, 1.394, 14.561], [2.49, 7.901, 11.159], [4.139, 0.296, 10.493], [8.188, 0.898, 6.995], [1.486, 5.811, 5.346], [3.606, 1.079, 11.827], [0.232, 9.06, 12.161], [5.612, 6.841, 7.343], [10.018, 4.666, 8.606], [8.226, 3.366, 10.147], [9.506, 4.952, 13.483], [2.063, 1.444, 7.966], [8.733, 9.051, 10.545], [3.98, 1.221, 6.018], [5.26, 0.381, 6.588], [0.76, 6.857, 7.662], [5.217, 0.581, 8.189], [10.128, 4.132, 6.099], [8.543, 2.496, 7.322], [6.962, 6.324, 8.142], [1.515, 7.2, 6.256], [6.756, 0.891, 6.183], [4.861, 9.972, 9.297], [2.253, 6.294, 11.236], [9.567, 2.579, 10.726], [8.484, 0.986, 13.308], [9.312, 0.175, 6.021], [3.547, 2.709, 11.813], [7.536, 5.325, 11.831], [3.682, 5.495, 11.536], [3.102, 7.544, 6.469], [2.408, 8.897, 13.35], [4.598, 0.581, 13.017], [2.166, 0.488, 12.178], [6.238, 9.382, 9.934], [0.399, 4.458, 12.798], [1.474, 10.107, 10.069], [10.365, 1.708, 9.578], [6.595, 5.471, 9.447], [5.648, 0.427, 14.194], [1.259, 4.335, 6.06], [4.125, 8.691, 8.604], [1.649, 5.732, 9.869], [7.865, 5.227, 7.276], [2.407, 1.551, 6.336], [8.743, 7.401, 12.698], [8.266, 5.925, 13.133], [0.943, 5.465, 8.483], [9.067, 4.085, 7.355], [7.722, 9.157, 9.309], [8.947, 1.665, 11.923], [0.387, 9.993, 7.886], [9.166, 8.829, 12.081], [1.213, 3.553, 13.831], [1.448, 0.438, 5.64], [8.442, 9.889, 13.057], [4.992, 4.417, 13.43], [7.754, 7.709, 8.574], [0.075, 3.639, 11.423], [8.077, 10.421, 8.34], [7.069, 4.428, 10.591], [4.451, 4.063, 11.967], [0.643, 8.482, 5.703], [5.111, 9.277, 6.264], [0.287, 9.986, 6.262], [4.492, 8.036, 7.147], [2.027, 2.975, 5.602], [0.948, 0.635, 8.887], [1.867, 4.512, 7.563], [1.244, 5.814, 12.415], [8.494, 9.746, 22.115], [6.463, 3.895, 16.292], [4.613, 9.739, 23.601], [9.134, 1.423, 17.5], [9.91, 0.848, 19.381], [3.53, 6.228, 20.147], [2.48, 0.21, 15.785], [9.636, 4.386, 19.466], [7.0, 7.633, 17.212], [4.524, 8.017, 19.491], [0.659, 0.985, 23.212], [2.571, 9.695, 17.645], [7.379, 0.997, 21.832], [7.174, 5.949, 14.346], [8.451, 4.524, 17.789], [5.91, 0.992, 23.226], [7.589, 5.904, 16.319], [3.251, 6.23, 22.121], [4.539, 8.954, 17.492], [1.804, 9.732, 23.64], [5.999, 6.448, 19.349], [4.613, 6.234, 23.603], [0.884, 5.06, 18.83], [1.806, 6.23, 23.64], [1.753, 2.653, 16.748], [7.058, 6.246, 23.654], [1.808, 2.731, 23.639], [3.702, 3.194, 15.373], [4.663, 4.49, 21.638], [0.661, 7.983, 23.216], [4.659, 0.987, 21.64], [0.66, 4.482, 23.215], [2.06, 3.421, 18.551], [5.141, 0.94, 15.672], [4.616, 2.742, 23.595], [8.716, 9.772, 20.008], [7.375, 2.703, 17.824], [7.791, 7.952, 19.206], [0.501, 2.613, 19.511], [4.85, 1.1, 19.437], [2.676, 7.753, 18.439], [3.054, 6.448, 16.777], [9.906, 0.997, 21.628], [3.563, 1.135, 17.91], [9.91, 7.991, 21.633], [4.663, 7.982, 21.643], [9.863, 9.746, 23.586], [5.91, 4.492, 23.228], [8.496, 6.246, 22.121], [3.643, 4.747, 18.024], [7.381, 7.994, 21.835], [7.059, 2.743, 23.648], [7.056, 9.744, 23.645], [9.227, 6.755, 15.798], [4.898, 4.789, 19.583], [6.202, 9.176, 19.412], [2.132, 0.982, 21.824], [9.865, 6.24, 23.594], [3.478, 2.768, 19.97], [8.494, 2.747, 22.117], [3.249, 9.733, 22.122], [5.905, 3.027, 19.177], [6.213, 9.674, 16.718], [4.654, 6.016, 15.659], [9.908, 4.494, 21.632], [2.137, 7.981, 21.831], [7.381, 4.499, 21.837], [2.133, 4.482, 21.826], [8.489, 2.652, 19.799], [9.867, 2.742, 23.588], [5.912, 7.99, 23.23], [3.249, 2.734, 22.117], [6.947, 1.303, 13.774], [3.487, 1.611, 16.162], [2.376, 8.203, 16.023], [1.737, 9.371, 14.862], [5.87, 9.358, 14.652], [8.204, 9.743, 16.253], [6.357, 0.864, 17.97], [5.081, 4.318, 15.168], [8.76, 6.226, 20.013], [9.462, 8.106, 18.115], [1.764, 5.344, 15.964], [0.668, 7.492, 19.632], [3.59, 9.866, 19.908], [0.91, 10.222, 18.692], [9.476, 0.467, 15.999], [9.394, 8.363, 16.394], [4.49, 7.506, 13.522], [1.959, 3.746, 15.349], [0.102, 9.544, 15.689]]}, "structure_after_r2SCAN": {"cell_angstrom": [10.5, 10.5, 29.0], "elements": "Si O O O O Si O Si O O O O O O O O Si O O O O Si Si O Si Si Si Si O O O O O O O O O Si O O O Si Si O O O Si O Si Si Si Si O O Si O O O O O O O Si Si O O Si Si O Si O O Hf O O O Hf O O Hf O Hf Hf Hf O O O Hf Hf Hf O O O O O O O O O O O Hf O Hf Hf O O O Hf Hf O Hf O Hf O O O O O Hf Hf O O O O O Hf O O O O Hf Hf O Hf O O O O O O O Hf Hf O Al O Al O O O Al O O O Sr O O Al Al Sr Al O", "tags": "1111100110011010000000000111011101111111110010011001101101101011000000012121111111212112121212121221222211211111112122222122211122122111222212221111111111111111111", "positions_angstrom": [[1.808, 9.403, 11.607], [5.704, 3.617, 10.848], [9.252, 1.67, 14.429], [2.62, 7.908, 11.095], [4.137, 0.271, 10.517], [8.188, 0.898, 6.995], [1.486, 5.811, 5.346], [3.551, 1.116, 11.798], [0.325, 8.885, 12.049], [5.612, 6.841, 7.343], [10.018, 4.666, 8.606], [8.248, 3.345, 10.04], [9.586, 5.034, 13.432], [2.063, 1.444, 7.966], [8.755, 9.16, 10.521], [3.98, 1.221, 6.018], [5.26, 0.381, 6.588], [0.76, 6.857, 7.662], [5.217, 0.581, 8.189], [10.128, 4.132, 6.099], [8.543, 2.496, 7.322], [6.962, 6.324, 8.142], [1.515, 7.2, 6.256], [6.756, 0.891, 6.183], [4.861, 9.972, 9.297], [2.331, 6.312, 11.178], [9.611, 2.623, 10.632], [8.526, 1.026, 13.144], [9.312, 0.175, 6.021], [3.538, 2.744, 11.753], [7.582, 5.183, 11.797], [3.751, 5.494, 11.432], [3.102, 7.544, 6.469], [2.525, 8.963, 13.236], [4.476, 0.645, 13.052], [2.091, 0.54, 12.123], [6.24, 9.379, 9.936], [0.46, 4.51, 12.727], [1.514, 10.098, 10.033], [10.414, 1.754, 9.508], [6.607, 5.498, 9.459], [5.716, 0.5, 14.031], [1.259, 4.335, 6.06], [4.125, 8.691, 8.604], [1.666, 5.739, 9.85], [7.865, 5.227, 7.276], [2.407, 1.551, 6.336], [8.671, 7.404, 12.483], [8.31, 5.929, 13.007], [0.943, 5.465, 8.483], [9.067, 4.085, 7.355], [7.726, 9.164, 9.297], [9.05, 1.616, 11.759], [0.387, 9.993, 7.886], [9.244, 8.832, 12.014], [1.295, 3.607, 13.746], [1.448, 0.438, 5.64], [8.69, 9.911, 13.088], [5.154, 4.44, 13.262], [7.754, 7.709, 8.574], [0.075, 3.704, 11.362], [8.077, 10.421, 8.34], [7.084, 4.374, 10.516], [4.508, 4.06, 11.853], [0.643, 8.482, 5.703], [5.111, 9.277, 6.264], [0.287, 9.986, 6.262], [4.492, 8.036, 7.147], [2.027, 2.975, 5.602], [0.948, 0.635, 8.887], [1.867, 4.512, 7.563], [1.328, 5.852, 12.367], [8.773, 10.027, 21.903], [6.61, 4.158, 16.196], [4.893, 10.02, 23.389], [9.331, 1.694, 17.334], [10.141, 1.12, 19.18], [3.794, 6.498, 19.937], [2.736, 0.398, 15.582], [9.905, 4.649, 19.259], [7.234, 7.771, 16.992], [4.768, 8.277, 19.244], [0.939, 1.266, 23.0], [2.772, 9.924, 17.459], [7.658, 1.278, 21.619], [7.246, 6.002, 14.246], [8.75, 4.754, 17.569], [6.19, 1.273, 23.013], [7.926, 6.117, 16.125], [3.53, 6.511, 21.908], [4.694, 9.096, 17.221], [2.084, 10.013, 23.427], [6.267, 6.707, 19.181], [4.893, 6.515, 23.39], [1.142, 5.34, 18.634], [2.085, 6.511, 23.427], [1.91, 2.832, 16.594], [7.338, 6.527, 23.441], [2.088, 3.012, 23.426], [3.886, 3.42, 15.258], [4.943, 4.771, 21.425], [0.941, 8.264, 23.004], [4.939, 1.268, 21.428], [0.94, 4.764, 23.003], [2.293, 3.693, 18.323], [5.392, 1.133, 15.517], [4.896, 3.023, 23.382], [8.967, 10.019, 19.787], [7.579, 2.982, 17.653], [8.062, 8.17, 18.948], [0.75, 2.885, 19.301], [5.057, 1.437, 19.232], [2.904, 8.001, 18.296], [3.151, 6.674, 16.571], [10.186, 1.278, 21.416], [3.784, 1.373, 17.71], [10.19, 8.272, 21.42], [4.943, 8.263, 21.431], [10.143, 10.027, 23.374], [6.19, 4.773, 23.015], [8.776, 6.527, 21.908], [3.872, 5.034, 17.813], [7.661, 8.275, 21.623], [7.339, 3.024, 23.435], [7.336, 10.025, 23.432], [9.433, 7.077, 15.448], [5.142, 5.078, 19.364], [6.478, 9.407, 18.945], [2.412, 1.263, 21.612], [10.144, 6.522, 23.382], [3.72, 3.061, 19.751], [8.774, 3.028, 21.904], [3.529, 10.014, 21.91], [6.167, 3.32, 19.047], [6.403, 9.902, 16.621], [4.654, 6.238, 15.36], [10.188, 4.775, 21.419], [2.416, 8.262, 21.618], [7.66, 4.78, 21.624], [2.412, 4.763, 21.613], [8.748, 2.934, 19.631], [10.146, 3.023, 23.376], [6.192, 8.271, 23.017], [3.528, 3.015, 21.905], [6.931, 1.283, 13.324], [3.728, 1.808, 15.961], [2.33, 8.436, 15.949], [1.883, 9.607, 14.697], [5.988, 9.471, 14.54], [8.384, 9.982, 16.158], [6.542, 1.182, 17.794], [5.269, 4.565, 14.992], [9.034, 6.487, 19.803], [9.71, 8.29, 17.842], [1.876, 5.505, 15.823], [0.894, 7.772, 19.421], [3.897, 10.133, 19.707], [1.127, 10.47, 18.523], [9.591, 0.754, 15.826], [9.616, 8.645, 16.131], [4.656, 7.662, 13.265], [2.122, 3.914, 15.202], [0.242, 9.906, 15.437]]}, "run_times": ["melt and quench of 2 cells with the learned potential PET-MAD, 64 runs (163 atoms): 3,071 to 5,896 s each on 4 vCPUs (AMD EPYC, Intel Xeon).", "r²SCAN relaxation, 128 runs (163 atoms): 116 to 960 s each on 16 vCPUs (AMD EPYC, Intel Xeon).", "HSE06 single point, 4 runs (163 atoms): 497 to 855 s each on 16 vCPUs (AMD EPYC, Intel Xeon)."]}